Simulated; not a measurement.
{"formula": "NpBe13", "space_group": "Fm-3c", "property": "a calculation that gave no result", "of": {"calculation": "a vacancy", "settings": {"element": "Be"}}, "method": {"name": "a vacancy, for the crystal as relaxed in r²SCAN", "program": "dft"}, "notes": ["The remaining notes are on the crystal's structure and ground state.", "A partly filled 5f shell has several states in r²SCAN, and a calculation can end in one that is up to 0.1 eV per atom above the lowest, with another gap and another ranking of the magnetic orders. In our tests, r²SCAN's volumes for metals with moments on uranium, plutonium or americium ran from 6% too small to 15% too large.", "The ground state's moments on neptunium are the spins alone, without the orbital moments that spin–orbit coupling brings. The real moments on neptunium, and their order, may be quite different, and in many such metals they vanish.", "DFT can miss strong correlation in the 5f bands of neptunium, so the real states at the Fermi level may be quite different.", "r²SCAN can give a metal moments that are too large, or that the real one lacks, and can choose the wrong order."], "caution": "The crystal's structure or ground state is in some doubt; see the notes after the results.", "structure": {"cell": {"a": 10.242}, "sites": [["Np", "8a", 0.25, 0.25, 0.25], ["Be", "8b", 0, 0, 0], ["Be", "96i", 0, 0.1141, 0.1761]], "relaxed_in": "r²SCAN", "starting_structure": "a calculated one from the Materials Project"}, "ground_state": {"method": "r²SCAN", "program": "dft", "energy_above_hull_meV_per_atom": 0, "magnetic_order": "antiferromagnetic"}, "notes_on_the_results": {"notes": ["It was stopped before it finished.", "The remaining notes are on the crystal's structure and ground state.", "A distortion to a lower symmetry strains the crystal by up to 0.3% and shifts atoms by up to 0.01 Å, which is averaged out in the structure that is given."]}, "run_times": {"this_calculation": ["Choice of a supercell: 2 s on 16 vCPUs (AMD EPYC).", "The learned potential PET-OMat, relaxations of a supercell with a vacancy (167 atoms, 6 defect positions): 54 s on 16 vCPUs (Intel Xeon).", "r²SCAN relaxation in a fixed cell, with its SCF unconverged, 3 runs (167 atoms, 18 k-points, spin-polarised): 52 to 70 min each on 16 vCPUs (AMD EPYC), summing to 3.1 h.", "r²SCAN relaxation in a fixed cell, 3 runs (167 atoms, 18 k-points, spin-polarised): from 72 min (4 steps) to 2.2 h (6 steps) on 16 vCPUs (AMD EPYC), summing to 4.8 h.", "r²SCAN relaxation in a fixed cell, 2 runs (167 atoms, 18 k-points, spin-polarised): 3.1 h (3 steps) and 4.7 h (4 steps) on 32 vCPUs.", "r²SCAN single point, 4 runs (spin-polarised): from 3.5 min (56 atoms, 54 k-points) to 33 min (167 atoms, 18 k-points) on 16 vCPUs (AMD EPYC), summing to 81 min.", "r²SCAN single point, 5 runs (167 atoms, spin-polarised): from 3.1 h (18 k-points) to 4.4 h (120 k-points) on 32 vCPUs, summing to 19 h.", "r²SCAN relaxation in a fixed cell, unfinished (167 atoms, 18 k-points, spin-polarised): 5.3 h on 32 vCPUs (Intel Xeon).", "r²SCAN single point, with its SCF unconverged, 3 runs (167 atoms, 18 k-points, spin-polarised): 35 to 37 min each on 16 vCPUs, summing to 1.8 h.", "Together these used 1216 vCPU-hours."]}}